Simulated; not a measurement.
{"formula": "K2UO2F4", "space_group": "C2/m", "property": "spin–orbit splittings at the band edges", "method": {"name": "r²SCAN with spin–orbit coupling", "program": "our DFT code", "known_error": "In our tests on 11 semiconductors with no atom heavier than tellurium, r²SCAN's split-off energies were typically 5% under the measured ones (in Carrier and Wei, arXiv:cond-mat/0403409), while its gaps are usually too narrow, and its spin splittings have had only one test against measurement (Sakano et al., arXiv:1205.3005)."}, "notes": ["The bands, and so the gap, were made self-consistent with spin–orbit coupling, with no atom moved.", "The crystal has an inversion, which with time reversal keeps every level twofold, so no band's spins are split.", "Coordinates of k are in the reciprocal axes of the conventional cell.", "The remaining notes are on the crystal's structure and ground state.", "Where empty 5f levels set the gap, that in r²SCAN can be far narrower than a hybrid functional's, and we haven't tested it against measurement.", "With spin–orbit coupling a gap in r²SCAN is usually too narrow, so it needn't be nearer the real one than the gap without."], "values": {"r²SCAN_gap_without_the_coupling_eV": 2.96, "r²SCAN_gap_with_the_coupling_eV": 2.66, "valence_top_at": "zone-boundary point k = (1, 0, 0)", "conduction_bottom_at": "zone-boundary point k = (0, 0, 0.5)", "valence_spin_splitting_meV": 0, "valence_spin_splitting_coefficient_α_eV_Å": 0, "conduction_spin_splitting_meV": 0, "conduction_spin_splitting_coefficient_α_eV_Å": 0}, "structure": {"cell": {"a": 10.394, "b": 6.313, "c": 4.538, "beta": 92.82}, "sites": [["K", "4i", 0.3392, 0, 0.6831], ["U", "2a", 0, 0, 0], ["O", "4i", 0.1258, 0, 0.2905], ["F", "8j", 0.1032, 0.2649, 0.8006]], "relaxed_in": "r²SCAN", "starting_structure": "a calculated one from the Alexandria database"}, "ground_state": {"method": "r²SCAN", "program": "our DFT code", "energy_above_hull_meV_per_atom": 28, "magnetic_order": "none"}, "repeats": [{"of": "a study of the band edges with spin–orbit coupling", "report": ["VASP calculated the crystal again in r²SCAN with spin–orbit coupling, self-consistently and with no atom moved. VASP's levels were taken at the k-points of our DFT code's edges. The bands without the coupling are our DFT code's.", "Band gap with the coupling: 2.61 eV, indirect, from the zone-boundary point k = (1, 0, 0) to the zone-boundary point k = (0, 0, 0.5). At the valence edge's k-point the direct gap is only 49 meV wider. Here k is in the reciprocal axes of the conventional cell.", "Without the coupling, neither edge is a threefold level that lies clear of the other bands, so no split-off energy is given.", "The crystal has an inversion, which with time reversal keeps every level twofold, so no band's spins are split."]}], "notes_on_the_results": {"notes": ["Without the coupling, neither edge is a threefold level that lies clear of the other bands, so no split-off energy is given."]}, "run_times": {"this_property": ["Our DFT code, r²SCAN+SOC single point with band energies (9 atoms, 60 k-points, with a search for the band edges over many further k-points): 13 s on 16 vCPUs (Intel Xeon)."]}}